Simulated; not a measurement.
{"subject": "Diffusion of Zn in place of Al, with one Al vacancy, along the Σ5 (310)[001] symmetric tilt boundary of CuAl2 (θ phase)", "series": ["Vacancies, alone or with a guest, diffusing along the Σ5 (310)[001] symmetric tilt boundary of CuAl2 (θ phase), in which the moving element changes", "Diffusion of Zn in place of Al, with one Al vacancy, along grain boundaries of CuAl2 (θ phase), in which the boundary changes"], "method": "Plane-wave PAW r²SCAN, at a cutoff of 450 eV, with no spin–orbit coupling, zero-point energy, tunnelling or entropy. The periodic cell has 168 sites and one defect, 9.6 Å from its images. Its size is fixed, as are the atoms at its second boundary, 13.4 Å away. The perfect crystal's cell has 96 sites, and meshes that are about as dense. A learned potential proposed the defect's forms and the hops between them, some of several atoms at once, within about 4.5 Å of the boundary. An optimiser of ours then relaxed on r²SCAN's forces the forms that might be lowest, and the forms and saddles of the lowest routes, aiming at 0.03 eV/Å, on 4 k-points and with a Gaussian smearing of 0.25 eV. Those runs had no spin. It passed by those of the host's hops that the potential, corrected by the case's DFT results, put about 0.3 eV or more under their route's top. Hops in which atoms pass from site to site in a ring round the cell, or that take an antisite about half its width from the rest of the defect, were left out. Each relaxed hop was traced from end to end, in steps that move no atom by more than about 1 Å, so a short one may have no points but its ends and its top. No frequencies were calculated. Each energy is a single point on 23 k-points, with a search for lower electronic states, extrapolated from a smearing of 0.15 eV. There the program solves a few k-points and interpolates to the rest, and the search's trials take a coarser mesh. The other methods are such single points on r²SCAN's deciding structures, on 23 k-points, scaled to their own volume of CuAl2: PBEsol (360 eV, lengths × 1.0011) and RPBE (360 eV, lengths × 1.0199). Lengths, charges and moments are r²SCAN's. A route is a chain of hops that carries Zn on without end, at least partly along the named direction, and its migration barrier is its highest point over that defect's lowest form. A guest and its vacancy or extra atom travel together, within about half the cell's width, so routes on which they part are left out. Of the host's atoms only Al was sent from site to site, so forms and routes with antisites weren't sought, though any that turned up count. They could raise or lower the barrier. Each migration barrier counts from the lowest state in its own cell, so where the boundary binds the mover it can have a higher one than the crystal and still carry more.", "known_errors": "In random cases without a gap, a second search, twice as hard and on another potential, changed the easiest direction's value by 0.03 eV on average (2% of the mean value), and by over 0.1 eV in 4 of 32, and the other direction's by 0.02 eV on average (1% of the mean value), and by over 0.1 eV in 3 of 32. In tests, mostly of metals' grain boundaries, a new search in a cell of about twice the area changed the easiest direction's value by 0.15 eV on average (8% of the mean value), and by over 0.1 eV in 7 of 12, and the other direction's by 0.13 eV on average (6% of the mean value), and by over 0.1 eV in 3 of 11. One ordered boundary or interface at 0 K isn't a real one, which is more disordered and has many routes. ", "lab_check": "Too few measurements could be compared to pass or fail our migration barriers in conducting compounds. The mean error of r²SCAN was 1.56 eV for 3 loosely measured activation energies of guests in films of TiN (205% of their size, with all of ours too high). Such measurements disagree widely, and a film may have open gaps between its grains.", "clean_boundary": {"method": "r²SCAN", "crystal": "θ phase", "sigma": 5, "disorientation_deg": 36.87, "energy_J_m2": 0.273, "excess_volume_A": 0.07, "work_of_separation_J_m2": 2.49, "roomiest_hole_radius_A": 1.96, "roomiest_hole_radius_in_the_bulk_A": 1.85, "repeat_in_coincidence_cells": 1, "found_by": "A search of 829 trials on interatomic potentials, ranked by the learned PET-MAD, varied the grains' slide, the boundary's number of atoms and its repeat, at the crystal's composition. r²SCAN relaxed the lowest candidates, and this is the lowest of those that ended soundly, or the simplest that ties with it."}, "in_the_perfect_crystal": [{"defect": "Zn in place of Al, with one Al vacancy", "searched": {"PET-MAD": {"starts": 122, "forms": 22, "paths": 75}, "r²SCAN": {"forms": 5, "paths": 6, "further_tops_looked_at": 3}}, "forms": [{"form": "A", "Zn": {"neighbours_A": {"Cu": [2.53, 2.54, 2.54, 2.54], "Al": [2.84, 2.84, 3.1, 3.1, 3.11, 3.11, 3.14, 3.14, 3.22, 3.22]}, "next_atom_beyond_those_A": 4.23, "Voronoi_volume_A3": 17.9, "from_the_nearest_Al_site_A": 0.05, "Bader_charge_e": 0.15}, "emptiest_Al_site_before_it_was_emptied": {"neighbours_A": {"Cu": [2.56, 2.56, 2.56, 2.56], "Al": [2.7, 2.85, 2.85, 3.07, 3.07, 3.07, 3.07, 3.19, 3.19, 3.19, 3.19]}, "next_atom_beyond_those_A": 4.24, "Voronoi_volume_A3": 15.6}, "nearest_atom_to_that_site_now_A": 2.59, "Zn_to_that_A": 2.75, "over_the_lowest_form_eV": {"r²SCAN": 0.0}}, {"form": "B", "Zn": {"neighbours_A": {"Cu": [2.57, 2.57, 2.57, 2.57], "Al": [2.77, 2.83, 2.83, 3.05, 3.05, 3.09, 3.1, 3.18, 3.18, 3.21, 3.22]}, "next_atom_beyond_those_A": 4.22, "Voronoi_volume_A3": 15.8, "from_the_nearest_Al_site_A": 0.01, "Bader_charge_e": -0.03}, "emptiest_Al_site_before_it_was_emptied": {"neighbours_A": {"Cu": [2.56, 2.56, 2.56, 2.56], "Al": [2.7, 2.85, 2.85, 3.07, 3.07, 3.07, 3.07, 3.19, 3.19, 3.19, 3.19]}, "next_atom_beyond_those_A": 4.24, "Voronoi_volume_A3": 15.6}, "nearest_atom_to_that_site_now_A": 2.59, "Zn_to_that_A": 4.88, "over_the_lowest_form_eV": {"r²SCAN": 0.13}}, {"form": "C", "Zn": {"neighbours_A": {"Cu": [2.57, 2.57, 2.58, 2.58], "Al": [2.69, 2.85, 2.85, 3.05, 3.05, 3.05, 3.05, 3.17, 3.17, 3.22, 3.23]}, "next_atom_beyond_those_A": 4.21, "Voronoi_volume_A3": 15.6, "from_the_nearest_Al_site_A": 0.05, "Bader_charge_e": -0.06}, "emptiest_Al_site_before_it_was_emptied": {"neighbours_A": {"Cu": [2.56, 2.56, 2.56, 2.56], "Al": [2.7, 2.85, 2.85, 3.07, 3.07, 3.07, 3.07, 3.19, 3.19, 3.19, 3.19]}, "next_atom_beyond_those_A": 4.24, "Voronoi_volume_A3": 15.6}, "nearest_atom_to_that_site_now_A": 2.59, "Zn_to_that_A": 5.48, "over_the_lowest_form_eV": {"r²SCAN": 0.14}}], "main_hops": [{"hop": 1, "between_forms": ["A", "A"], "atoms_that_move_A": [["Zn", 2.81]], "Zn_at_the_top": {"neighbours_A": {"Al": [2.78, 2.78, 2.78, 2.78, 2.92, 2.92], "Cu": [3.22, 3.22, 3.22, 3.22, 3.22, 3.23, 3.23, 3.23]}, "next_atom_beyond_those_A": 3.72, "Voronoi_volume_A3": 19.8, "Bader_charge_e": 0.04}, "top_over_its_two_ends_eV": {"r²SCAN": [0.43, 0.43]}, "top_over_the_lowest_form_eV": {"r²SCAN": 0.43}}, {"hop": 2, "between_forms": ["C", "one that isn't listed"], "atoms_that_move_A": [["Al", 2.63]], "Al_at_the_top": {"neighbours_A": {"Al": [2.8, 2.8, 2.81, 2.81, 2.93, 2.94], "Cu": [3.19, 3.19, 3.2, 3.2, 3.21, 3.21, 3.21, 3.21]}, "next_atom_beyond_those_A": 3.72, "Voronoi_volume_A3": 19.8, "Bader_charge_e": 0.47}, "top_over_the_lowest_form_eV": {"r²SCAN": 0.64}}, {"hop": 3, "between_forms": ["one that isn't listed", "one that isn't listed"], "atoms_that_move_A": [["Al", 2.63]], "Al_at_the_top": {"neighbours_A": {"Cu": [2.33, 2.33]}, "next_atom_beyond_those_A": 2.77, "Voronoi_volume_A3": 19.0, "Bader_charge_e": 1.24}, "top_over_the_lowest_form_eV": {"r²SCAN": 0.65}}, {"hop": 4, "between_forms": ["C", "B"], "atoms_that_move_A": [["Al", 2.63]], "Al_at_the_top": {"neighbours_A": {"Cu": [2.33, 2.33]}, "next_atom_beyond_those_A": 2.78, "Voronoi_volume_A3": 19.0, "Bader_charge_e": 1.25}, "top_over_its_two_ends_eV": {"r²SCAN": [0.55, 0.56]}, "top_over_the_lowest_form_eV": {"r²SCAN": 0.69}}], "lowest_route_in_any_direction": {"hops_in_a_repeat": 10, "repeat_A": 4.87, "highest_hop": 4, "migration_barrier_eV": {"r²SCAN": 0.69, "PBEsol": 0.62, "RPBE": 0.66}}}], "at_the_boundary": [{"defect": "Zn in place of Al, with one Al vacancy", "searched": {"PET-MAD": {"starts": 696, "forms": 300, "paths": 711}, "r²SCAN": {"forms": 28, "paths": 20, "further_tops_looked_at": 14}}, "forms": [{"form": "A", "Zn": {"height_A": 0.0, "neighbours_A": {"Cu": [2.52, 2.59], "Al": [2.65, 2.65, 2.69, 2.84, 2.84, 2.95, 2.96, 2.97, 2.97, 3.28]}, "next_atom_beyond_those_A": 3.94, "Voronoi_volume_A3": 16.2, "from_the_nearest_Al_site_A": 0.14, "Bader_charge_e": -0.67}, "emptiest_Al_site_before_it_was_emptied": {"height_A": 0.0, "neighbours_A": {"Al": [2.66, 2.66, 2.85, 2.85, 2.99, 3.07, 3.07], "Cu": [2.83, 2.83, 2.83, 2.83]}, "next_atom_beyond_those_A": 3.35, "Voronoi_volume_A3": 17.2}, "nearest_atom_to_that_site_now_A": 2.24, "Zn_to_that_A": 2.97, "over_the_lowest_form_eV": {"r²SCAN": 0.0}}, {"form": "B", "Zn": {"height_A": 0.0, "neighbours_A": {"Cu": [2.46, 2.46, 2.46, 2.46], "Al": [2.6, 2.6, 2.62, 2.78, 2.78]}, "next_atom_beyond_those_A": 3.38, "Voronoi_volume_A3": 14.1, "from_the_nearest_Al_site_A": 0.54, "Bader_charge_e": -0.41}, "emptiest_Al_site_before_it_was_emptied": {"height_A": 0.0, "neighbours_A": {"Cu": [2.38, 2.38, 2.38, 2.38]}, "next_atom_beyond_those_A": 2.66, "Voronoi_volume_A3": 13.7}, "nearest_atom_to_that_site_now_A": 2.27, "Zn_to_that_A": 4.82, "over_the_lowest_form_eV": {"r²SCAN": 0.03}}, {"form": "C", "Zn": {"height_A": 1.6, "neighbours_A": {"Cu": [2.55, 2.56, 2.56, 2.59], "Al": [2.76, 2.78, 2.91, 2.92, 3.04, 3.05]}, "next_atom_beyond_those_A": 3.21, "Voronoi_volume_A3": 17.5, "from_the_nearest_Al_site_A": 0.24, "Bader_charge_e": 0.0}, "emptiest_Al_site_before_it_was_emptied": {"height_A": 0.0, "neighbours_A": {"Al": [2.66, 2.66, 2.85, 2.85, 2.99, 3.07, 3.07], "Cu": [2.83, 2.83, 2.83, 2.83]}, "next_atom_beyond_those_A": 3.35, "Voronoi_volume_A3": 17.2}, "nearest_atom_to_that_site_now_A": 2.24, "Zn_to_that_A": 3.09, "over_the_lowest_form_eV": {"r²SCAN": 0.03}}, {"form": "D", "Zn": {"height_A": 0.36, "neighbours_A": {"Cu": [2.42, 2.42, 2.6, 2.62, 2.82, 2.83], "Al": [2.5, 2.57, 2.57]}, "next_atom_beyond_those_A": 3.55, "Voronoi_volume_A3": 15.8, "from_the_nearest_Al_site_A": 1.55, "Bader_charge_e": -0.41}, "emptiest_Al_site_before_it_was_emptied": {"height_A": 0.0, "neighbours_A": {"Cu": [2.38, 2.38, 2.38, 2.38]}, "next_atom_beyond_those_A": 2.66, "Voronoi_volume_A3": 13.7}, "nearest_atom_to_that_site_now_A": 1.83, "Zn_to_that_A": 1.83, "over_the_lowest_form_eV": {"r²SCAN": 0.47}}, {"form": "E", "Zn": {"height_A": 1.45, "neighbours_A": {"Cu": [2.57, 2.6, 2.61, 2.66], "Al": [2.79, 2.84, 2.85, 2.89, 2.91, 3.02, 3.18, 3.25, 3.27, 3.31]}, "next_atom_beyond_those_A": 4.23, "Voronoi_volume_A3": 16.5, "from_the_nearest_Al_site_A": 0.09, "Bader_charge_e": -0.04}, "emptiest_Al_site_before_it_was_emptied": {"height_A": 0.0, "neighbours_A": {"Cu": [2.54, 2.54], "Al": [2.64, 2.64, 2.88, 2.88, 2.88, 2.88, 2.95, 2.95, 3.07, 3.07, 3.07]}, "next_atom_beyond_those_A": 3.99, "Voronoi_volume_A3": 15.5}, "nearest_atom_to_that_site_now_A": 2.43, "Zn_to_that_A": 2.81, "over_the_lowest_form_eV": {"r²SCAN": 0.49}}, {"form": "F", "Zn": {"height_A": 2.23, "neighbours_A": {"Cu": [2.57, 2.58, 2.6, 2.61], "Al": [2.65, 2.83, 2.88, 2.89, 3.01, 3.07, 3.08]}, "next_atom_beyond_those_A": 3.24, "Voronoi_volume_A3": 16.1, "from_the_nearest_Al_site_A": 0.07}, "emptiest_Al_site_before_it_was_emptied": {"height_A": 0.0, "neighbours_A": {"Cu": [2.38, 2.38, 2.38, 2.38]}, "next_atom_beyond_those_A": 2.66, "Voronoi_volume_A3": 13.7}, "nearest_atom_to_that_site_now_A": 1.75, "Zn_to_that_A": 5.51, "host_atoms_well_off_their_sites": 1, "over_the_lowest_form_eV": {"r²SCAN": 0.57}}, {"form": "G", "Zn": {"height_A": 0.01, "neighbours_A": {"Cu": [2.36, 2.36, 2.37, 2.37], "Al": [2.65, 2.66, 2.84, 2.85, 2.88, 2.88, 3.01, 3.04]}, "next_atom_beyond_those_A": 3.48, "Voronoi_volume_A3": 13.3, "from_the_nearest_Al_site_A": 0.34, "Bader_charge_e": -0.32}, "emptiest_Al_site_before_it_was_emptied": {"height_A": 2.25, "neighbours_A": {"Cu": [2.56, 2.56, 2.57, 2.57], "Al": [2.71, 2.88, 2.88, 2.95, 3.08, 3.08, 3.08, 3.08]}, "next_atom_beyond_those_A": 3.22, "Voronoi_volume_A3": 15.7}, "nearest_atom_to_that_site_now_A": 2.58, "Zn_to_that_A": 5.32, "over_the_lowest_form_eV": {"r²SCAN": 0.67}}, {"form": "H", "Zn": {"height_A": 0.04, "neighbours_A": {"Cu": [2.53, 2.58], "Al": [2.58, 2.63, 2.78, 2.79, 2.94, 2.94, 2.96, 2.97, 3.12, 3.26]}, "next_atom_beyond_those_A": 3.95, "Voronoi_volume_A3": 16.5, "from_the_nearest_Al_site_A": 0.12, "Bader_charge_e": -0.6}, "emptiest_Al_site_before_it_was_emptied": {"height_A": 1.51, "neighbours_A": {"Cu": [2.58, 2.58, 2.6, 2.6], "Al": [2.85, 2.88, 2.88, 2.88, 2.88, 3.03, 3.13, 3.13, 3.24, 3.25, 3.27]}, "next_atom_beyond_those_A": 4.25, "Voronoi_volume_A3": 15.9}, "nearest_atom_to_that_site_now_A": 2.62, "Zn_to_that_A": 2.77, "over_the_lowest_form_eV": {"r²SCAN": 0.8}}, {"form": "I", "Zn": {"height_A": 2.19, "neighbours_A": {"Cu": [2.52, 2.54, 2.62, 2.62], "Al": [2.75, 2.77, 2.9, 2.97, 3.0, 3.13]}, "next_atom_beyond_those_A": 3.25, "Voronoi_volume_A3": 17.0, "from_the_nearest_Al_site_A": 0.23, "Bader_charge_e": -0.02}, "emptiest_Al_site_before_it_was_emptied": {"height_A": 1.51, "neighbours_A": {"Cu": [2.58, 2.58, 2.6, 2.6], "Al": [2.85, 2.88, 2.88, 2.88, 2.88, 3.03, 3.13, 3.13, 3.24, 3.25, 3.27]}, "next_atom_beyond_those_A": 4.25, "Voronoi_volume_A3": 15.9}, "nearest_atom_to_that_site_now_A": 2.64, "Zn_to_that_A": 2.65, "over_the_lowest_form_eV": {"r²SCAN": 0.91}}], "main_hops": [{"hop": 1, "between_forms": ["C", "E"], "atoms_that_move_A": [["Al", 2.97]], "Al_at_the_top": {"height_A": 0.11, "neighbours_A": {"Zn": [2.55], "Al": [2.6, 2.67, 2.73, 2.8, 3.06], "Cu": [3.07]}, "next_atom_beyond_those_A": 3.42, "Voronoi_volume_A3": 20.5, "Bader_charge_e": -0.17}, "top_over_its_two_ends_eV": {"r²SCAN": [0.98, 0.53]}, "top_over_the_lowest_form_eV": {"r²SCAN": 1.02}}, {"hop": 2, "between_forms": ["C", "one that isn't listed"], "atoms_that_move_A": [["Al", 2.98]], "Al_at_the_top": {"height_A": 0.11, "neighbours_A": {"Zn": [2.54], "Al": [2.6, 2.68, 2.72, 2.79, 3.06], "Cu": [3.08]}, "next_atom_beyond_those_A": 3.44, "Voronoi_volume_A3": 20.6, "Bader_charge_e": -0.19}, "top_over_the_lowest_form_eV": {"r²SCAN": 1.03}}, {"hop": 3, "between_forms": ["one that isn't listed", "one that isn't listed"], "atoms_that_move_A": [["Zn", 2.72]], "Zn_at_the_top": {"height_A": 0.55, "neighbours_A": {"Cu": [2.39], "Al": [2.53, 2.55, 2.57, 2.65]}, "next_atom_beyond_those_A": 3.18, "Voronoi_volume_A3": 19.1, "Bader_charge_e": -0.73}, "top_over_the_lowest_form_eV": {"r²SCAN": 1.05}}, {"hop": 4, "between_forms": ["E", "H"], "atoms_that_move_A": [["Zn", 2.69]], "Zn_at_the_top": {"height_A": 0.58, "neighbours_A": {"Cu": [2.39], "Al": [2.53, 2.55, 2.57, 2.65]}, "next_atom_beyond_those_A": 3.17, "Voronoi_volume_A3": 19.1, "Bader_charge_e": -0.72}, "top_over_its_two_ends_eV": {"r²SCAN": [0.57, 0.26]}, "top_over_the_lowest_form_eV": {"r²SCAN": 1.06}}, {"hop": 5, "between_forms": ["G", "D"], "atoms_that_move_A": [["Al", 3.04], ["Zn", 1.5]], "Zn_at_the_top": {"height_A": 0.16, "neighbours_A": {"Cu": [2.43, 2.44, 2.61, 2.63, 2.72, 2.86], "Al": [2.49, 2.58, 2.62, 2.75]}, "next_atom_beyond_those_A": 3.37, "Voronoi_volume_A3": 14.2, "Bader_charge_e": -0.51}, "top_over_its_two_ends_eV": {"r²SCAN": [0.68, 0.89]}, "top_over_the_lowest_form_eV": {"r²SCAN": 1.35}}, {"hop": 6, "between_forms": ["one that isn't listed", "one that isn't listed"], "atoms_that_move_A": [["Al", 2.61]], "Al_at_the_top": {"height_A": 1.97, "neighbours_A": {"Cu": [2.34, 2.35]}, "next_atom_beyond_those_A": 2.64, "Voronoi_volume_A3": 19.2, "Bader_charge_e": 1.16}, "top_over_the_lowest_form_eV": {"r²SCAN": 1.43}}, {"hop": 7, "between_forms": ["B", "one that isn't listed"], "atoms_that_move_A": [["Al", 3.06], ["Al", 2.95]], "Al_at_the_top": {"height_A": 1.87, "neighbours_A": {"Cu": [2.33, 2.71, 3.12, 3.12], "Al": [2.58, 2.67, 2.77, 2.83, 2.87]}, "next_atom_beyond_those_A": 3.47, "Voronoi_volume_A3": 18.7}, "top_over_the_lowest_form_eV": {"r²SCAN": 1.43}}, {"hop": 8, "between_forms": ["one that isn't listed", "one that isn't listed"], "atoms_that_move_A": [["Al", 3.09], ["Al", 1.44]], "Al_at_the_top": {"height_A": 1.99, "neighbours_A": {"Cu": [2.42, 2.43], "Al": [2.54, 2.65, 2.65]}, "next_atom_beyond_those_A": 2.93, "Voronoi_volume_A3": 18.2}, "top_over_the_lowest_form_eV": {"r²SCAN": 1.47}}, {"hop": 9, "between_forms": ["I", "F"], "atoms_that_move_A": [["Al", 3.11], ["Al", 1.78]], "Al_at_the_top": {"height_A": 1.98, "neighbours_A": {"Cu": [2.42, 2.45], "Al": [2.55, 2.71, 2.93], "Zn": [2.56]}, "next_atom_beyond_those_A": 3.06, "Voronoi_volume_A3": 18.2}, "top_over_its_two_ends_eV": {"r²SCAN": [0.59, 0.92]}, "top_over_the_lowest_form_eV": {"r²SCAN": 1.49}}], "lowest_route_along_[001]": {"hops_in_a_repeat": 8, "repeat_A": {"[001]": 4.8, "[1-30]": 0.0}, "highest_hop": 4, "migration_barrier_eV": {"r²SCAN": 1.06, "PBEsol": 1.06, "RPBE": 0.88}}, "lowest_route_along_[1-30]": {"hops_in_a_repeat": 21, "repeat_A": {"[001]": 2.4, "[1-30]": 9.49}, "highest_hop": 9, "migration_barrier_eV": {"r²SCAN": 1.49, "PBEsol": 1.59, "RPBE": 1.26}}}], "result": {"in the perfect crystal": {"migration_barrier_eV": {"r²SCAN": 0.69, "PBEsol": 0.62, "RPBE": 0.66}}, "along [001]": {"migration_barrier_eV": {"r²SCAN": 1.06, "PBEsol": 1.06, "RPBE": 0.88}}, "along [1-30]": {"migration_barrier_eV": {"r²SCAN": 1.49, "PBEsol": 1.59, "RPBE": 1.26}}, "segregation_energy_eV_negative_if_bound": {"r²SCAN": -0.92, "PBEsol": -0.97, "RPBE": -0.78}, "easiest_top_over_the_lowest_state_in_the_perfect_crystal_eV": {"r²SCAN": 0.14, "PBEsol": 0.08, "RPBE": 0.1}, "easiest_direction_less_the_perfect_crystal_eV": {"r²SCAN": 0.37, "PBEsol": 0.44, "RPBE": 0.22}, "agreement": "The methods agree on the sign. In r²SCAN, PBEsol and RPBE the migration barrier is higher along the boundary. They span 0.22 eV, or 50% of the largest.", "with_the_segregation_energy_counted": {"about": "That difference plus the segregation energy is the change in the activation energy of the flux that this defect carries, while it's dilute and in equilibrium with the perfect crystal. A strongly bound one soon fills its sites, and then gains less. Another defect may carry more.", "easiest_direction_less_the_perfect_crystal_eV": {"r²SCAN": -0.55, "PBEsol": -0.54, "RPBE": -0.56}, "agreement": "The methods agree on the sign. In r²SCAN, PBEsol and RPBE that flux has a lower activation energy along the boundary. They span 0.02 eV, or 4% of the largest."}, "log10_rates": {"about": "The common logarithm of (kT/h) exp(−E/kT), per second, with that migration barrier as E. The prefactor is assumed, and entropies and correlation are left out, so it may be off by a few powers of ten. It's for a defect that is already there.", "at_100_C": {"easiest direction": {"r²SCAN": -1.4, "PBEsol": -1.4, "RPBE": 1.0, "spread": 2.4}, "perfect crystal": {"r²SCAN": 3.6, "PBEsol": 4.5, "RPBE": 4.0, "spread": 0.9}}, "at_400_C": {"easiest direction": {"r²SCAN": 5.2, "PBEsol": 5.2, "RPBE": 6.6, "spread": 1.4}, "perfect crystal": {"r²SCAN": 8.0, "PBEsol": 8.5, "RPBE": 8.2, "spread": 0.5}}}}, "structures": {"of": "Zn in place of Al, with one Al vacancy, at the boundary, relaxed in r²SCAN", "cell_A": [[9.5995, 0.0, 0.0], [-2.3999, 9.4891, 0.0], [0.0, 0.0, 26.7024]], "boundary_at_z_A": 13.35, "symbols": "Cu Cu Cu Cu Cu Cu Cu Cu Cu Cu Cu Cu Al Al Al Al Al Al Al Al Al Al Al Al Al Al Al Al Cu Cu Cu Cu Cu Cu Cu Cu Cu Cu Cu Cu Cu Cu Cu Cu Cu Cu Cu Cu Cu Cu Cu Cu Cu Cu Cu Cu Cu Cu Cu Cu Cu Cu Cu Cu Cu Cu Cu Cu Cu Cu Cu Cu Al Al Al Al Al Al Al Al Al Al Al Al Al Al Al Al Al Al Al Al Al Al Al Al Al Al Al Al Al Al Al Al Al Al Al Al Al Al Al Al Al Al Al Al Al Al Al Al Al Al Al Al Al Al Al Al Al Al Al Al Al Al Al Al Al Al Al Al Al Al Al Al Al Al Al Al Al Al Al Al Al Al Al Al Al Al Al Al Al Al Al Al Al Al Zn", "lowest_form_A": [[1.2, 1.06, 0.0], [3.6, 1.06, 0.0], [5.97, 4.74, 1.99], [3.63, 4.74, 1.99], [3.63, 4.74, 24.72], [5.97, 4.74, 24.72], [6.0, 1.06, 0.0], [8.4, 1.06, 0.0], [10.77, 4.74, 1.99], [8.43, 4.74, 1.99], [8.43, 4.74, 24.72], [10.77, 4.74, 24.72], [4.8, 6.38, 0.0], [4.8, 3.39, 0.0], [2.4, 5.23, 0.0], [2.4, 8.3, 0.0], [4.8, 8.8, 1.51], [2.4, 2.55, 1.64], [2.4, 2.55, 25.06], [4.8, 8.8, 25.19], [9.6, 6.38, 0.0], [9.6, 3.39, 0.0], [7.2, 5.23, 0.0], [7.2, 8.3, 0.0], [9.6, 8.8, 1.51], [7.2, 2.55, 1.64], [7.2, 2.55, 25.06], [9.6, 8.8, 25.19], [5.99, 8.56, 3.79], [3.6, 8.56, 3.8], [1.2, 2.83, 5.74], [3.59, 2.83, 5.75], [3.59, 6.65, 7.65], [5.98, 6.65, 7.62], [3.58, 0.92, 9.58], [1.2, 0.93, 9.57], [3.58, 4.7, 11.49], [1.19, 4.7, 11.48], [6.01, 8.35, 13.35], [3.58, 8.37, 13.35], [1.19, 4.7, 15.23], [3.57, 4.7, 15.21], [1.19, 0.93, 17.14], [3.58, 0.92, 17.13], [5.98, 6.65, 19.09], [3.58, 6.65, 19.06], [3.59, 2.83, 20.95], [1.2, 2.84, 20.96], [3.6, 8.56, 22.91], [6.0, 8.56, 22.91], [10.79, 8.56, 3.8], [8.4, 8.56, 3.8], [6.0, 2.83, 5.74], [8.4, 2.83, 5.74], [8.39, 6.66, 7.62], [10.79, 6.65, 7.64], [8.38, 0.92, 9.55], [5.99, 0.91, 9.56], [8.37, 4.76, 11.32], [6.0, 4.76, 11.33], [10.79, 8.46, 13.35], [8.39, 8.42, 13.35], [6.0, 4.77, 15.38], [8.36, 4.77, 15.38], [5.99, 0.91, 17.14], [8.38, 0.92, 17.16], [10.78, 6.65, 19.06], [8.39, 6.66, 19.09], [8.39, 2.83, 20.97], [5.99, 2.83, 20.97], [8.4, 8.56, 22.91], [10.8, 8.56, 22.91], [4.8, 0.73, 2.25], [2.4, 6.95, 2.28], [4.8, 3.12, 3.52], [4.8, 6.3, 3.62], [2.4, 1.31, 4.09], [2.4, 4.5, 4.22], [2.39, 6.93, 5.4], [4.8, 0.59, 5.47], [4.79, 5.08, 6.02], [4.79, 8.28, 6.06], [2.39, 1.2, 7.31], [2.39, 4.4, 7.39], [2.38, 8.89, 7.9], [4.8, 2.55, 7.98], [4.77, 4.99, 9.16], [4.79, 8.17, 9.28], [2.39, 3.19, 9.8], [2.38, 6.32, 9.89], [4.8, 2.51, 11.06], [2.35, 8.74, 11.12], [4.78, 6.91, 11.7], [2.4, 0.73, 11.88], [2.37, 3.22, 13.35], [2.37, 6.12, 13.35], [5.09, 3.86, 13.35], [2.4, 0.73, 14.83], [4.78, 6.91, 15.0], [2.35, 8.74, 15.59], [4.8, 2.51, 15.64], [2.38, 6.32, 16.81], [2.38, 3.19, 16.9], [4.79, 8.17, 17.42], [4.77, 4.99, 17.54], [4.8, 2.55, 18.72], [2.38, 8.89, 18.81], [2.39, 4.4, 19.31], [2.39, 1.2, 19.39], [4.79, 8.28, 20.64], [4.78, 5.08, 20.69], [4.8, 0.59, 21.23], [2.39, 6.93, 21.31], [2.4, 4.5, 22.48], [2.4, 1.31, 22.62], [4.8, 6.3, 23.08], [4.8, 3.12, 23.18], [2.4, 6.95, 24.43], [4.8, 0.73, 24.45], [9.6, 0.73, 2.25], [7.2, 6.95, 2.28], [9.6, 3.12, 3.52], [9.6, 6.3, 3.62], [7.2, 1.31, 4.08], [7.2, 4.5, 4.22], [7.2, 6.94, 5.38], [9.6, 0.6, 5.47], [9.6, 5.08, 6.02], [9.6, 8.29, 6.06], [7.19, 1.2, 7.3], [7.19, 4.41, 7.35], [7.19, 8.89, 7.89], [9.59, 2.55, 7.98], [9.6, 4.99, 9.16], [9.58, 8.18, 9.28], [7.18, 3.19, 9.74], [7.18, 6.37, 9.82], [9.56, 2.52, 11.06], [7.23, 8.74, 11.09], [9.6, 6.92, 11.73], [7.2, 0.5, 11.77], [7.18, 5.95, 13.35], [9.29, 3.92, 13.35], [9.55, 1.13, 13.35], [7.19, 0.5, 14.94], [9.6, 6.92, 14.98], [7.23, 8.74, 15.61], [9.56, 2.52, 15.65], [7.18, 6.37, 16.88], [7.18, 3.19, 16.97], [9.58, 8.18, 17.42], [9.6, 4.99, 17.55], [9.59, 2.55, 18.73], [7.19, 8.89, 18.81], [7.19, 4.41, 19.36], [7.19, 1.2, 19.4], [9.6, 8.29, 20.64], [9.59, 5.08, 20.69], [9.6, 0.6, 21.23], [7.19, 6.94, 21.32], [7.2, 4.5, 22.48], [7.2, 1.31, 22.62], [9.6, 6.3, 23.08], [9.6, 3.12, 23.18], [7.2, 6.95, 24.43], [9.6, 0.73, 24.46], [4.94, 1.18, 13.35]], "top_of_the_easiest_route_A": [[1.2, 1.06, 0.0], [3.6, 1.06, 0.0], [5.97, 4.74, 1.99], [3.63, 4.74, 1.99], [3.63, 4.74, 24.72], [5.97, 4.74, 24.72], [6.0, 1.06, 0.0], [8.4, 1.06, 0.0], [10.77, 4.74, 1.99], [8.43, 4.74, 1.99], [8.43, 4.74, 24.72], [10.77, 4.74, 24.72], [4.8, 6.38, 0.0], [4.8, 3.39, 0.0], [2.4, 5.23, 0.0], [2.4, 8.3, 0.0], [4.8, 8.8, 1.51], [2.4, 2.55, 1.64], [2.4, 2.55, 25.06], [4.8, 8.8, 25.19], [9.6, 6.38, 0.0], [9.6, 3.39, 0.0], [7.2, 5.23, 0.0], [7.2, 8.3, 0.0], [9.6, 8.8, 1.51], [7.2, 2.55, 1.64], [7.2, 2.55, 25.06], [9.6, 8.8, 25.19], [5.99, 8.57, 3.79], [3.6, 8.57, 3.79], [1.19, 2.85, 5.74], [3.59, 2.85, 5.73], [3.58, 6.67, 7.63], [5.98, 6.67, 7.63], [3.57, 0.95, 9.51], [1.18, 0.96, 9.61], [3.55, 4.71, 11.41], [1.21, 4.77, 11.35], [6.0, 8.41, 13.35], [3.59, 8.41, 13.35], [1.21, 4.69, 15.36], [3.57, 4.7, 15.32], [1.18, 0.92, 17.1], [3.59, 0.9, 17.16], [5.98, 6.64, 19.08], [3.59, 6.64, 19.08], [3.59, 2.81, 20.96], [1.2, 2.82, 20.96], [3.61, 8.56, 22.91], [6.0, 8.56, 22.91], [10.79, 8.57, 3.79], [8.4, 8.57, 3.8], [5.99, 2.85, 5.74], [8.39, 2.85, 5.75], [8.38, 6.68, 7.64], [10.78, 6.68, 7.64], [8.37, 0.93, 9.57], [5.98, 0.92, 9.54], [8.35, 4.74, 11.34], [6.0, 4.72, 11.37], [10.78, 8.39, 13.39], [8.37, 8.27, 13.43], [6.01, 4.7, 15.34], [8.35, 4.68, 15.36], [6.0, 0.9, 17.15], [8.38, 0.92, 17.1], [10.79, 6.63, 19.09], [8.38, 6.64, 19.09], [8.39, 2.81, 20.96], [6.0, 2.82, 20.97], [8.4, 8.56, 22.91], [10.8, 8.56, 22.91], [4.8, 0.73, 2.25], [2.4, 6.95, 2.28], [4.8, 3.12, 3.52], [4.8, 6.31, 3.62], [2.39, 1.32, 4.09], [2.4, 4.51, 4.22], [2.39, 6.95, 5.39], [4.79, 0.61, 5.45], [4.78, 5.09, 6.01], [4.79, 8.29, 6.06], [2.37, 1.22, 7.31], [2.38, 4.42, 7.37], [2.38, 8.91, 7.87], [4.78, 2.56, 7.96], [4.77, 4.99, 9.15], [4.77, 8.18, 9.3], [2.38, 3.18, 9.76], [2.4, 6.4, 9.86], [4.78, 2.5, 11.06], [2.28, 8.85, 11.14], [4.79, 6.92, 11.71], [2.34, 3.22, 13.5], [2.41, 6.1, 13.37], [4.83, 4.06, 13.35], [4.74, 1.14, 13.35], [2.43, 0.54, 14.94], [4.79, 6.9, 14.98], [2.43, 8.73, 15.61], [4.8, 2.49, 15.65], [2.39, 6.33, 16.86], [2.38, 3.15, 16.96], [4.79, 8.16, 17.41], [4.78, 4.96, 17.56], [4.79, 2.53, 18.73], [2.4, 8.87, 18.82], [2.39, 4.39, 19.35], [2.38, 1.18, 19.4], [4.8, 8.27, 20.64], [4.79, 5.06, 20.7], [4.8, 0.58, 21.24], [2.4, 6.92, 21.32], [2.4, 4.48, 22.48], [2.4, 1.3, 22.62], [4.8, 6.3, 23.08], [4.8, 3.11, 23.18], [2.4, 6.94, 24.43], [4.8, 0.72, 24.45], [9.6, 0.74, 2.25], [7.2, 6.95, 2.28], [9.6, 3.12, 3.53], [9.6, 6.31, 3.62], [7.2, 1.32, 4.08], [7.2, 4.51, 4.22], [7.19, 6.94, 5.39], [9.59, 0.61, 5.47], [9.59, 5.1, 6.02], [9.59, 8.3, 6.06], [7.18, 1.21, 7.3], [7.18, 4.43, 7.36], [7.18, 8.91, 7.92], [9.58, 2.56, 7.99], [9.59, 5.02, 9.14], [9.57, 8.23, 9.28], [7.16, 3.18, 9.73], [7.17, 6.39, 9.86], [9.52, 2.55, 11.12], [7.24, 8.79, 11.16], [9.59, 6.96, 11.71], [7.2, 0.64, 11.83], [7.31, 3.05, 13.31], [7.15, 6.04, 13.36], [9.58, 4.48, 13.35], [7.2, 0.67, 14.83], [9.61, 6.89, 15.06], [7.15, 8.74, 15.57], [9.57, 2.43, 15.42], [7.18, 6.35, 16.87], [7.19, 3.16, 16.98], [9.59, 8.17, 17.45], [9.58, 4.97, 17.57], [9.59, 2.53, 18.71], [7.18, 8.88, 18.78], [7.19, 4.4, 19.36], [7.2, 1.18, 19.4], [9.59, 8.27, 20.64], [9.59, 5.06, 20.7], [9.6, 0.58, 21.22], [7.19, 6.92, 21.32], [7.2, 4.49, 22.48], [7.2, 1.3, 22.62], [9.6, 6.3, 23.08], [9.6, 3.11, 23.18], [7.2, 6.95, 24.43], [9.6, 0.72, 24.45], [1.15, 1.08, 12.77]]}, "run_times": ["search for forms and paths on the learned potential PET-MAD (167 atoms): 4,382 s on 16 vCPUs (Intel Xeon).", "r²SCAN relaxations of forms, paths and saddles in the DFT code, 20 runs (167 atoms): 9 to 115 s each on one H100.", "force constants on the learned potential PET-MAD, from which DFT's optimiser starts, 17 runs (167 atoms): 38 to 241 s each on 8 vCPUs (AMD EPYC, Intel Xeon).", "search for forms and paths on the learned potential PET-MAD, 13 runs (95 to 167 atoms): 2 to 644 s each on 8 vCPUs (AMD EPYC, Intel Xeon).", "r²SCAN single point, with a search for lower electronic states, in the DFT code, 23 runs (167 to 168 atoms): 29 to 39 s each on one H100.", "PBEsol stresses of the perfect crystal, for its lattice, in the DFT code (6 atoms): 51 s on 16 vCPUs (AMD EPYC).", "PBEsol single point, with a search for lower electronic states, in the DFT code, 12 runs (167 to 168 atoms): 17 to 24 s each on one H100.", "RPBE stresses of the perfect crystal, for its lattice, in the DFT code (6 atoms): 49 s on 16 vCPUs (AMD EPYC).", "RPBE single point, with a search for lower electronic states, in the DFT code, 12 runs (167 to 168 atoms): 19 to 27 s each on one H100.", "r²SCAN relaxations of forms, paths and saddles in the DFT code, 13 runs (95 atoms): 123 to 367 s each on 8 vCPUs (AMD EPYC 9755).", "r²SCAN single point, with a search for lower electronic states, in the DFT code, 8 runs (95 to 96 atoms): 247 to 498 s each on 8 vCPUs (AMD EPYC, AMD EPYC 9755).", "PBEsol single point, with a search for lower electronic states, in the DFT code, 4 runs (95 to 96 atoms): 120 to 206 s each on 8 vCPUs (AMD EPYC, AMD EPYC 9755).", "RPBE single point, with a search for lower electronic states, in the DFT code, 4 runs (95 to 96 atoms): 129 to 228 s each on 8 vCPUs (AMD EPYC, AMD EPYC 9755)."]}